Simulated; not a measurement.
{"formula": "Sc2Zr2Zn", "space_group": "I4/mmm", "property": "orbital make-up of the electronic states", "method": {"name": "r²SCAN, with Löwdin's projections of the states", "program": "our DFT code", "known_error": "In our tests on 61 crystals, our DFT code and VASP agreed within 0.05 eV on a centre and 1 point on a share nine times in ten, but another choice of orbitals often changes a share by 10 to 60% of itself, and typically moves a centre by 0.1 eV, or by 0.3 for an early metal's d and 0.7 for a metal's p."}, "notes": ["Our DFT code projects the states on free atoms' orbitals, made orthogonal by Löwdin's method, and our own script averages over energy, so counts and shares are approximate.", "A shell's centre is the mean energy of the middle 80% of its filled states, over all its element's atoms, and its marks are the means around their 10% and 90% points. Its count includes its share of the bonds, so a formally empty shell has one too.", "In our tests against measurement (in arXiv:1505.05245 and arXiv:2007.11150), r²SCAN put the d states of Zn and Cd 1.6 to 3.2 eV too high.", "Energies are from the Fermi level, and states are counted down to −17 eV. A shell may have gaps between its marks, so its centre is a mean and needn't be a level. Weight in a distant band can pull a mark far out, and the centre too.", "Densities of states are of both spins, and are converged to about 5%, except beside narrow peaks and in dips. Those at the Fermi level are averaged over about 0.1 eV, so beside a steep edge they take in its tail.", "The rest of the states lies in shells that aren't named, such as most elements' outer s, or in no orbital, as between the atoms. Most metals' empty p shells aren't projected on, so their neighbours' counts and shares take in part of that weight.", "The d shell of Sc is wide enough to take in part of the neighbours' states, so its weight in the filled states and at the Fermi level can be too high."], "values": {"filled_shells": {"Sc 3d": {"electrons_per_atom": 2.0, "centre_eV": -1.15, "lower_mark_eV": -3.4, "upper_mark_eV": -0.2}, "Zr 4d": {"electrons_per_atom": 3.2, "centre_eV": -1.24, "lower_mark_eV": -2.4, "upper_mark_eV": -0.2}, "Zn 3d": {"electrons_per_atom": 9.9, "centre_eV": -7.22, "lower_mark_eV": -7.4, "upper_mark_eV": -7.1}}, "states_at_the_fermi_level_per_eV_per_atom": 1.03, "mean_states_per_eV_per_atom_in_ranges_from_the_fermi_level": {"−1.5 to 0 eV": 1.1, "−0.3 to 0 eV": 1.39, "0 to 0.3 eV": 0.97, "0 to 1.5 eV": 1.06}, "shares_at_the_fermi_level_percent": {"Zr 4d": 45, "Sc 3d": 36, "the rest": 19}, "states_at_the_fermi_level_per_eV_per_atom_of_its_element": {"Sc 3d": 0.93, "Zr 4d": 1.15, "Zn 3d": 0.01}}, "structure": {"cell": {"a": 3.206, "c": 21.007}, "sites": [["Sc", "4e", 0, 0, 0.4135], ["Zr", "4e", 0, 0, 0.196], ["Zn", "2a", 0, 0, 0]], "relaxed_in": "r²SCAN", "starting_structure": "a calculated one from the Alexandria database"}, "ground_state": {"method": "r²SCAN", "program": "our DFT code", "energy_above_hull_meV_per_atom": 50, "magnetic_order": "none"}, "notes_on_the_results": {"notes": ["Within 1.5 eV of the Fermi level the density of states, per eV and atom and averaged over about 0.1 eV, is highest (1.52) at −0.20 eV. Within 1.5 eV of the Fermi level it is lowest (0.73) at −0.50 eV."]}, "run_times": {"this_property": ["Our DFT code, r²SCAN single point with density of states (5 atoms, 11×11×11 k-mesh, 21×21×21 k-mesh for the density of states): 17 s on 16 vCPUs (AMD EPYC)."]}}